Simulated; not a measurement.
{"material": "amorphous SiO₂/largely crystalline HfO₂ with an oxide layer of 75% Sc and 25% P", "family": "dipole layers between amorphous silica and largely crystalline hafnia", "design": {"dopant": "P", "codopant": "Sc", "share": 75}, "added_cations_1e14_per_cm2": {"P": 1.81, "Sc": 5.44}, "method": "Learned potentials made this structure. NEP89 quenched the two films, and PET-MAD relaxed them, and then, with every mass set to 25 u, melted the middle of the stack at 5000 K, held it at 3200 K for 4.5 ps, cooled it to 1400 K in 9 ps and then to 100 K, and relaxed it. r²SCAN at 500 eV (PAW, Γ point, dipole correction) then relaxed it for up to 12 steps, towards 0.12 eV/Å. Atoms tagged 0 stayed where the potentials put them, and those tagged 2 moved as one body. The undoped stacks' and crystalline oxides' values were calculated beforehand in the DFT code, with the same PAW files. A threshold shift is the vacuum step of a blank, which is the same stack with a layer of HfO₂, less this stack's. In trials with P alone, no chain of bonds joined the silica to the hafnia in 3 of 16 cells. The shift of such a cell is that of two separate faces with the oxide between them, and not of a bonded gate stack.", "check_against_measurements": "This method missed its check: for six elements, differences between mean shifts were 0.32 V off, where 0.25 was allowed and predicting no change gives 0.44. That supports a large change's direction, and not its size. The other quantities are unchecked. No measured shift was compared for P. Measured with Sc alone, in other stacks: −0.05 V for a whole film of its oxide, with fixed charge taken out (Adachi et al., ECS Transactions 11(4), 157, 2007).", "limits": "There is no silicon channel, gate metal or fixed charge, and the layer was put at the interface by hand. The potentials have no explicit long-range electrostatics. PET-MAD's energies favour large dipoles more than r²SCAN's do, so it probably exaggerates differences between layers. The slab's free faces can set its gap. The melt's height is fixed by an assumed volume for each oxide, which the added thickness mostly repeats.", "note": "This is one small glass. Its step scatters from glass to glass by 0.6 to 1.2 V, depending on the layer, so only the mean of many is a prediction. A state's shares are as the DFT code divides it among the atoms, and another division would give other shares.", "zero_of_the_shifts": "The blank only adds HfO₂ to HfO₂, which should shift nothing, yet its vacuum step lies 0.26 ± 0.05 V from that of the stack with no layer, for an unknown cause. So the zero of these shifts is unsure by about that much, and those from the blank were mostly more negative than the measured ones. This layer's mean shift is negative from the blank and positive from the stack with no layer, so the calculation doesn't show which way it moves a threshold.", "threshold_shift_of_all_cells_V": {"mean": -0.219, "standard_error": 0.077, "cells": 128, "mean_from_the_stack_with_no_layer": 0.046}, "r2SCAN": {"vacuum_step_hafnia_less_silica_eV": -0.353, "slab_gap_eV": 3.397, "highest_filled_state_shares": {"O": 0.95, "Si": 0.0, "Hf": 0.04, "Sc": 0.0, "P": 0.0}, "lowest_empty_state_shares": {"O": 0.51, "Si": 0.49, "Hf": 0.0, "Sc": 0.0, "P": 0.0}, "threshold_shift_V": -1.108, "largest_force_left_eV_per_angstrom": 0.025, "dopants": {"P": {"effective_coordination_number": 3.98, "oxygen_bond_angstrom": 1.544, "share_of_its_oxygens_on_Si": 0.0, "share_of_its_oxygens_on_Hf": 0.62}, "Sc": {"effective_coordination_number": 4.54, "oxygen_bond_angstrom": 2.047, "share_of_its_oxygens_on_Si": 0.45, "share_of_its_oxygens_on_Hf": 0.45}}, "Si_O_Si_bridges": 42, "oxygens_on_one_Si": 11, "O_O_bonds": 0}, "structure_from_the_learned_potentials": {"cell_angstrom": [10.5, 10.5, 29.0], "elements": "O Si O O O O O O O O O O O Si Si Si O O Si Si O O O O Si Si O Si Si O Si O Si O O O O Si O Si Si O O O Si O O O O O Si O O O O O O O Si O Si O Si O O Si Si Si Si O O O Hf O O Hf Hf O O O O O O O O O O O O Hf O O O Hf O Hf O O O O O O Hf O Hf O O Hf Hf Hf O O Hf O O O Hf Hf O O O O Hf O Hf Hf O Hf O Hf O Hf O O Hf Hf O O O Hf O O O Hf O Sc O Sc O Sc P O P O Sc Sc O O O O Sc O O O O O", "tags": "0110011100010000110011011111000110010011100000101001011000011110001100111112112222211121222111121121222111221121222211221121212211222112221112121111111111111111111111", "positions_angstrom": [[9.02, 7.674, 6.026], [8.706, 7.734, 12.084], [2.895, 7.651, 10.956], [6.569, 7.898, 8.636], [5.704, 0.952, 7.678], [4.15, 9.75, 12.034], [3.374, 7.136, 16.523], [2.698, 1.77, 9.539], [7.184, 9.766, 6.088], [5.627, 4.313, 5.46], [6.888, 3.154, 7.345], [1.323, 3.171, 11.213], [9.786, 10.264, 5.986], [10.114, 6.482, 6.364], [3.222, 9.884, 6.306], [6.782, 3.162, 5.717], [7.343, 6.234, 16.301], [9.99, 5.582, 15.035], [4.653, 4.762, 6.726], [9.652, 3.538, 6.001], [5.624, 5.716, 10.245], [1.235, 5.699, 10.439], [3.261, 10.345, 7.858], [5.82, 2.939, 9.696], [5.314, 4.145, 10.733], [2.169, 6.792, 9.875], [2.012, 9.776, 10.063], [9.23, 5.176, 13.649], [9.175, 4.836, 8.623], [6.327, 1.685, 5.226], [5.993, 0.391, 6.154], [7.534, 10.036, 10.311], [2.797, 9.274, 11.42], [0.166, 2.249, 5.859], [3.303, 5.57, 6.301], [10.256, 8.016, 12.441], [5.41, 5.811, 7.692], [2.508, 6.942, 6.718], [4.98, 7.167, 14.354], [2.85, 2.68, 10.893], [7.823, 8.74, 9.378], [2.224, 7.022, 8.311], [3.272, 8.268, 6.226], [9.987, 6.098, 7.956], [8.67, 9.215, 6.517], [1.891, 0.118, 5.685], [8.49, 7.652, 10.464], [4.352, 3.371, 7.562], [9.687, 10.456, 11.915], [10.084, 5.055, 5.554], [0.534, 0.724, 6.388], [9.692, 4.284, 10.036], [1.067, 7.062, 6.007], [1.729, 9.71, 12.588], [7.43, 1.211, 12.434], [8.748, 9.251, 8.138], [8.274, 3.358, 5.145], [9.363, 3.619, 7.584], [5.638, 2.512, 8.151], [10.414, 9.866, 14.443], [8.043, 10.396, 11.842], [3.564, 1.899, 12.05], [0.388, 4.436, 11.082], [4.597, 10.316, 5.586], [0.81, 0.624, 8.018], [6.348, 6.304, 8.892], [0.15, 9.562, 12.905], [3.651, 7.804, 15.027], [2.168, 0.381, 8.908], [7.698, 5.417, 8.887], [6.938, 8.718, 15.906], [3.67, 4.079, 10.587], [0.109, 7.559, 18.618], [3.709, 0.776, 19.202], [1.27, 5.936, 17.868], [1.954, 0.797, 23.422], [1.848, 10.134, 19.633], [0.256, 6.174, 20.138], [3.703, 7.196, 23.854], [3.702, 10.003, 23.795], [7.201, 10.005, 23.803], [7.204, 1.946, 23.853], [3.703, 4.753, 23.8], [7.084, 0.875, 20.085], [7.23, 4.172, 20.148], [9.426, 4.014, 17.959], [8.943, 4.8, 21.846], [1.953, 3.332, 18.456], [8.952, 7.521, 22.039], [8.952, 0.799, 23.425], [5.452, 10.048, 21.841], [5.413, 1.165, 14.456], [3.518, 6.074, 19.654], [5.529, 10.197, 19.72], [0.159, 0.965, 19.897], [1.953, 6.048, 23.427], [5.284, 3.809, 18.105], [8.708, 6.607, 18.618], [8.942, 10.048, 21.841], [0.096, 8.935, 20.189], [7.201, 4.756, 23.808], [5.452, 4.8, 21.846], [5.454, 0.798, 23.426], [5.823, 6.645, 18.717], [5.366, 4.948, 19.691], [1.969, 8.519, 18.525], [3.703, 1.944, 23.853], [0.204, 3.384, 22.327], [10.134, 9.88, 16.4], [0.174, 2.357, 18.35], [1.951, 4.795, 21.844], [0.192, 7.922, 16.511], [3.705, 8.633, 22.324], [1.954, 2.269, 22.035], [5.453, 7.521, 22.041], [1.95, 10.044, 21.84], [1.868, 4.964, 19.709], [9.057, 4.944, 19.748], [0.201, 10.003, 23.792], [0.204, 7.196, 23.853], [8.705, 1.48, 18.173], [0.871, 0.319, 17.649], [0.204, 8.633, 22.323], [2.092, 1.919, 14.31], [7.203, 3.389, 22.33], [8.794, 10.408, 19.791], [7.204, 7.197, 23.855], [3.704, 3.384, 22.326], [0.114, 3.596, 20.174], [3.808, 2.578, 18.321], [0.205, 1.944, 23.852], [8.952, 6.05, 23.43], [5.455, 2.271, 22.041], [7.205, 8.832, 20.012], [7.184, 7.803, 17.847], [5.454, 6.049, 23.431], [8.953, 2.272, 22.039], [0.202, 4.754, 23.798], [3.811, 8.948, 20.226], [1.423, 6.237, 15.854], [3.738, 3.591, 20.21], [1.953, 7.518, 22.037], [3.88, 9.441, 15.112], [7.203, 8.638, 22.327], [8.968, 9.18, 18.045], [5.592, 10.195, 15.926], [2.069, 4.31, 15.38], [3.645, 0.644, 13.553], [0.6, 2.524, 16.271], [3.863, 7.672, 18.496], [7.698, 1.491, 16.975], [5.908, 3.832, 12.18], [1.964, 2.761, 15.563], [8.279, 6.454, 13.039], [6.632, 2.579, 13.522], [8.492, 4.614, 16.288], [2.258, 7.298, 14.353], [3.183, 2.298, 16.437], [7.738, 8.93, 12.665], [8.346, 0.511, 15.974], [6.84, 7.232, 14.649], [8.154, 4.085, 14.131], [7.518, 2.846, 16.32], [6.306, 0.986, 17.421], [5.392, 9.098, 17.953], [10.294, 4.846, 12.504]]}, "structure_after_r2SCAN": {"cell_angstrom": [10.5, 10.5, 29.0], "elements": "O Si O O O O O O O O O O O Si Si Si O O Si Si O O O O Si Si O Si Si O Si O Si O O O O Si O Si Si O O O Si O O O O O Si O O O O O O O Si O Si O Si O O Si Si Si Si O O O Hf O O Hf Hf O O O O O O O O O O O O Hf O O O Hf O Hf O O O O O O Hf O Hf O O Hf Hf Hf O O Hf O O O Hf Hf O O O O Hf O Hf Hf O Hf O Hf O Hf O O Hf Hf O O O Hf O O O Hf O Sc O Sc O Sc P O P O Sc Sc O O O O Sc O O O O O", "tags": "0110011100010000110011011111000110010011100000101001011000011110001100111112112222211121222111121121222111221121222211221121212211222112221112121111111111111111111111", "positions_angstrom": [[9.02, 7.674, 6.026], [8.558, 7.755, 12.018], [2.831, 7.654, 10.958], [6.569, 7.898, 8.636], [5.704, 0.952, 7.678], [3.981, 9.862, 11.972], [2.959, 7.142, 16.256], [2.682, 1.761, 9.55], [7.184, 9.766, 6.088], [5.627, 4.313, 5.46], [6.888, 3.154, 7.345], [1.288, 3.214, 11.183], [9.786, 10.264, 5.986], [10.114, 6.482, 6.364], [3.222, 9.884, 6.306], [6.782, 3.162, 5.717], [6.862, 6.183, 15.992], [9.58, 5.643, 14.905], [4.653, 4.762, 6.726], [9.652, 3.538, 6.001], [5.616, 5.743, 10.241], [1.147, 5.73, 10.422], [3.261, 10.345, 7.858], [5.801, 2.965, 9.691], [5.254, 4.176, 10.706], [2.148, 6.768, 9.872], [1.928, 9.731, 9.988], [8.972, 5.166, 13.48], [9.175, 4.836, 8.623], [6.327, 1.685, 5.226], [5.993, 0.391, 6.154], [7.351, 10.056, 10.223], [2.673, 9.275, 11.373], [0.166, 2.249, 5.859], [3.303, 5.57, 6.301], [10.07, 8.045, 12.477], [5.41, 5.811, 7.692], [2.508, 6.942, 6.718], [4.561, 7.208, 14.066], [2.812, 2.746, 10.852], [7.778, 8.773, 9.344], [2.224, 7.022, 8.311], [3.272, 8.268, 6.226], [9.987, 6.098, 7.956], [8.67, 9.215, 6.517], [1.891, 0.118, 5.685], [8.477, 7.704, 10.397], [4.352, 3.371, 7.562], [9.483, 10.446, 11.764], [10.084, 5.055, 5.554], [0.534, 0.724, 6.388], [9.652, 4.247, 10.024], [1.067, 7.062, 6.007], [1.542, 9.756, 12.465], [7.199, 1.185, 12.391], [8.748, 9.251, 8.138], [8.274, 3.358, 5.145], [9.363, 3.619, 7.584], [5.638, 2.512, 8.151], [10.205, 10.043, 14.284], [7.835, 10.405, 11.762], [3.549, 2.042, 12.038], [0.329, 4.457, 11.076], [4.597, 10.316, 5.586], [0.81, 0.624, 8.018], [6.348, 6.304, 8.892], [-0.036, 9.62, 12.788], [3.236, 7.818, 14.77], [2.168, 0.381, 8.908], [7.698, 5.417, 8.887], [6.542, 8.662, 15.633], [3.616, 4.134, 10.46], [-0.354, 7.584, 18.344], [3.253, 0.801, 18.885], [0.843, 5.968, 17.597], [1.467, 0.832, 23.11], [1.396, 10.162, 19.331], [-0.225, 6.195, 19.84], [3.216, 7.231, 23.542], [3.216, 10.038, 23.482], [6.715, 10.04, 23.49], [6.718, 1.981, 23.54], [3.217, 4.788, 23.488], [6.633, 0.906, 19.772], [6.75, 4.19, 19.835], [8.93, 3.995, 17.678], [8.457, 4.835, 21.534], [1.474, 3.366, 18.131], [8.466, 7.556, 21.726], [8.466, 0.834, 23.112], [4.965, 10.083, 21.529], [5.054, 1.158, 14.36], [3.059, 6.094, 19.383], [5.075, 10.231, 19.417], [-0.322, 1.003, 19.608], [1.467, 6.083, 23.114], [4.787, 3.821, 17.772], [8.252, 6.598, 18.286], [8.456, 10.084, 21.528], [-0.384, 8.968, 19.884], [6.715, 4.79, 23.496], [4.966, 4.834, 21.533], [4.968, 0.833, 23.114], [5.358, 6.638, 18.414], [4.886, 4.945, 19.374], [1.506, 8.529, 18.256], [3.216, 1.979, 23.54], [-0.282, 3.419, 22.014], [9.713, 9.933, 16.173], [-0.289, 2.387, 18.066], [1.464, 4.83, 21.532], [-0.223, 7.984, 16.234], [3.219, 8.668, 22.011], [1.468, 2.304, 21.723], [4.967, 7.556, 21.729], [1.464, 10.079, 21.527], [1.405, 4.99, 19.407], [8.58, 4.962, 19.451], [-0.286, 10.038, 23.48], [-0.282, 7.231, 23.54], [8.28, 1.46, 17.795], [0.467, 0.34, 17.404], [-0.283, 8.668, 22.01], [1.611, 1.986, 13.972], [6.717, 3.424, 22.017], [8.334, 10.434, 19.493], [6.718, 7.232, 23.543], [3.218, 3.42, 22.014], [-0.358, 3.627, 19.864], [3.317, 2.592, 17.997], [-0.282, 1.979, 23.539], [8.465, 6.085, 23.117], [4.969, 2.306, 21.728], [6.727, 8.856, 19.697], [6.729, 7.784, 17.563], [4.968, 6.084, 23.118], [8.467, 2.308, 21.726], [-0.284, 4.789, 23.485], [3.351, 8.984, 19.914], [1.001, 6.288, 15.608], [3.252, 3.6, 19.885], [1.467, 7.553, 21.725], [3.447, 9.452, 14.898], [6.716, 8.673, 22.014], [8.516, 9.18, 17.766], [5.188, 10.12, 15.719], [1.583, 4.332, 15.11], [3.296, 0.721, 13.465], [0.105, 2.508, 15.953], [3.408, 7.687, 18.228], [7.242, 1.46, 16.63], [5.749, 3.882, 12.181], [1.467, 2.785, 15.252], [8.046, 6.426, 12.832], [6.352, 2.523, 13.508], [8.035, 4.599, 16.019], [1.848, 7.322, 14.086], [2.677, 2.285, 16.118], [7.538, 8.923, 12.559], [7.861, 0.472, 15.628], [6.431, 7.202, 14.353], [7.929, 4.039, 13.907], [7.042, 2.797, 15.926], [5.881, 0.975, 17.155], [4.941, 9.103, 17.652], [10.175, 4.874, 12.466]]}, "run_times": ["melt and quench of 2 cells with the learned potential PET-MAD, 64 runs (166 atoms): 2,189 to 5,757 s each on 4 vCPUs (AMD EPYC, Intel Xeon).", "r²SCAN relaxation, 128 runs (166 atoms): 149 to 872 s each on 16 vCPUs (AMD EPYC, Intel Xeon).", "HSE06 single point, 4 runs (166 atoms): 520 to 951 s each on 16 vCPUs (AMD EPYC, Intel Xeon)."]}